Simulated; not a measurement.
{"formula": "NaBiCd2F8", "space_group": "I4/mmm", "property": "refractive index and optical absorption", "method": {"name": "r²SCAN with spin–orbit coupling, by independent particles, with the shift that would give HSE06's gap without the coupling, and without excitons, local fields or phonons", "program": "dft", "known_error": "In our tests it missed 15 measured gaps of compounds of Tl, Pb or Bi by 0.4 eV on average, mostly too low, and eight refractive indices were 4% too high."}, "notes": ["Each transition is smeared by 0.1 eV, which limits how well an onset is placed.", "The remaining notes are on the crystal's structure and ground state.", "Without spin–orbit coupling, the gap in r²SCAN of a compound of Pb, Bi or Po can be far wider than the real one, as it is in PbTe and Bi₂Te₃.", "With spin–orbit coupling a gap in r²SCAN is usually too narrow, so it needn't be nearer the real one than the gap without."], "structure": {"cell": {"a": 5.447, "c": 10.947}, "sites": [["Na", "2a", 0, 0, 0], ["Bi", "2b", 0, 0, 0.5], ["Cd", "4d", 0, 0.5, 0.25], ["F", "16m", 0.2464, 0.2464, 0.3723]], "relaxed_in": "r²SCAN", "starting_structure": "a calculated one, made by putting other elements into a structure from the Materials Project or the Crystallography Open Database and relaxing it with the learned potential PET-OMat"}, "values": {"refractive_index_at_long_wavelengths": 1.65, "electronic_permittivity": 2.73, "refractive_index_at_589_nm": 1.68, "refractive_index_at_589_nm_by_polarisation": {"across c": 1.67, "along c": 1.69}, "birefringence_at_long_wavelengths": 0.013, "birefringence_at_589_nm": 0.015, "abbe_number": 41, "onset_of_direct_absorption_at_1_per_μm_eV": 5.76, "onset_above_band_gap_eV": 0.47, "onset_of_direct_absorption_at_10_per_μm_eV": 5.87, "direct_absorption_at_589_nm_per_μm": 0, "efficiency_of_an_ideal_solar_cell_0.5_μm_thick_by_direct_absorption_percent": 0.0}, "ground_state": {"method": "r²SCAN", "program": "dft", "energy_above_hull_meV_per_atom": 4, "magnetic_order": "none"}, "notes_on_the_results": {"notes": ["Every transition is moved up by 1.05 eV, which without the coupling would make the least direct gap 6.10 eV, as in HSE06. The coupling narrows r²SCAN's least direct gap by 0.34 eV, to 4.71 eV, which the shift makes 5.76 eV. It narrows r²SCAN's band gap by 0.34 eV, and the same change turns the 5.62 eV in HSE06 into 5.29 eV.", "The polarisations' onsets lie close together: their spread, from where one reaches 1 per μm to where all do, is 0.01 eV.", "Up to 13 eV, the mean ε₂, smoothed by 0.1 eV, has peaks of 4.3 at 6.1 eV, 2.5 at 7.7 eV, 2.6 at 9.2 eV and 1.7 at 10.0 eV.", "Without the coupling, by the same functional and shift, absorption would reach 1 per μm at 6.10 eV, which is 0.48 eV above its band gap of 5.62 eV; the spread between polarisations would be 0.21 eV; the index at 589 nm would be 1.65; the Abbe number would be 47.9; a film's efficiency would be 0.0%."]}, "run_times": {"this_property": ["r²SCAN single point (12 atoms, 75 k-points): 7 s on 4 vCPUs (Intel Xeon).", "HSE06 single point with band energies (12 atoms, 32 k-points, bands at 2 k-points): 8 s on 16 vCPUs (AMD EPYC).", "r²SCAN+SOC single point with band energies (12 atoms, 75 k-points, with a search for the band edges over many further k-points): 11 s on 16 vCPUs (AMD EPYC).", "r²SCAN+SOC single point with independent-particle optics (12 atoms, 75 k-points, 9,375-point k-mesh for the optics, 192 bands): 6.6 min on 16 vCPUs (AMD EPYC).", "r²SCAN single point with independent-particle optics (12 atoms, 75 k-points, 9,375-point k-mesh for the optics, 96 bands): 42 s on 16 vCPUs (AMD EPYC).", "r²SCAN single point with independent-particle optics (12 atoms, 5×5×5 k-mesh, 96 bands, k·p interpolation between the k-points): 44 s on 4 vCPUs (Intel Xeon).", "Together these used 2.1 vCPU-hours."]}}